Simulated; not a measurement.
{"formula": "Pb4FeSb6S14", "space_group": "P2_1/c", "property": "the elastic constants, and the bulk, shear and Young's moduli", "method": {"name": "small strains, starting from the crystal as relaxed in revPBE", "program": "our DFT code", "run_in": "revPBE", "as_run": ["Our DFT code strained the relaxed crystal, in revPBE."], "in_general": "The cell is strained slightly along each independent direction, its atoms are relaxed, and the elastic constants are read from the stresses, in the ground state's own method and magnetic order. The moduli are Hill's means for a dense polycrystal at 0 K. They say how a perfect crystal gives at first, and nothing of when it yields or breaks. Our DFT code, VASP or ABINIT gives the forces and stresses, and our own scripts fit the constants to them. Outside our DFT code they also relax the atoms, and they correct VASP's stress for its cutoff."}, "notes": ["Our DFT code strained the relaxed crystal, in revPBE."], "caution": "Some of these results are doubtful; see the notes after them.", "structure": {"cell": {"a": 4.082, "b": 20.72, "c": 16.687, "beta": 92.5}, "sites": [["Pb", "4e", 0.0487, 0.1374, 0.1751], ["Pb", "4e", 0.0768, 0.2485, 0.4139], ["Fe", "2a", 0, 0, 0], ["Sb", "4e", 0.3692, 0.669, 0.8934], ["Sb", "4e", 0.3685, 0.5723, 0.1213], ["Sb", "4e", 0.4064, 0.0448, 0.8218], ["S", "4e", 0.0175, 0.5918, 0.5888], ["S", "4e", 0.0369, 0.0226, 0.2743], ["S", "4e", 0.078, 0.1198, 0.475], ["S", "4e", 0.1236, 0.2014, 0.6955], ["S", "4e", 0.4029, 0.728, 0.4679], ["S", "4e", 0.4338, 0.6717, 0.2013], ["S", "4e", 0.4753, 0.5482, 0.4131]], "relaxed_in": "revPBE", "starting_structure": "a measured one from the Crystallography Open Database"}, "values": {"bulk_modulus_in_GPa": null, "shear_modulus_in_GPa": null, "Young's_modulus_in_GPa": null}, "notes_on_the_results": {"notes": ["Stiffness: a strain of about 1% moves atoms by up to 0.16 Å, too far for the stresses to be taken as linear in it, so there are no reliable elastic constants. The crystal is very soft along that motion, or unstable. Atoms of the site S4 move furthest, one of them roughly along a, under the strain ε₅ = −1.5%, ε₆ = +1.5% (x along a and y in the plane of a and b).", "A linear fit to the stresses all the same gives, in GPa, C₁₁ = 30.7, C₁₂ = 2.2, C₁₃ = 8.2, C₂₂ = 6.3, C₂₃ = −1.4, C₃₃ = 10.2, C₄₄ = 7.2, C₅₅ = 6.1, C₆₆ = 6.1, C₁₅ = −1.2, C₂₅ = −3.4, C₃₅ = −0.7, C₄₆ = −0.5 (atoms relaxed under strains of about 1%, x along a and y in the plane of a and b). Hill's mean of those gives a bulk modulus of 4.7 GPa and a shear modulus of 5.3 GPa. These numbers may be far off, and don't count as results."]}, "run_times": {"this_calculation": ["Our DFT code, revPBE relaxation in a fixed cell for the elastic constants, 9 runs (50 atoms, 99 k-points, spin-polarised): from 6.4 min (1 step) to 55 min (8 steps) on 32 vCPUs, summing to 4.7 h."]}}